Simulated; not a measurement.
{"formula": "Ag2Mo3O9(SeO3)", "space_group": "P2_1/c", "property": "orbital make-up of the electronic states", "method": {"name": "r²SCAN, with Löwdin's projections of the states", "program": "our DFT code", "known_error": "In our tests on 61 crystals, our DFT code and VASP agreed within 0.05 eV on a centre and 1 point on a share nine times in ten, but another choice of orbitals often changes a share by 10 to 60% of itself, and typically moves a centre by 0.1 eV, or by 0.3 for an early metal's d and 0.7 for a metal's p."}, "notes": ["Our DFT code projects the states on free atoms' orbitals, made orthogonal by Löwdin's method, and our own script averages over energy, so counts and shares are approximate.", "A shell's centre is the mean energy of the middle 80% of its filled states, over all its element's atoms, and its marks are the means around their 10% and 90% points. Its count includes its share of the bonds, so a formally empty shell has one too.", "What a shell has below the lowest energy that is counted, as in the 2s bands of N, O and F, is left out, so its count can be short.", "Energies are from the valence-band top, and states are counted down to −12 eV. A shell may have gaps between its marks, so its centre is a mean and needn't be a level. Weight in a distant band can pull a mark far out, and the centre too.", "The shares of the highest filled and the lowest empty state are means over any states that are degenerate with them. Those within 0.3 eV can differ, since a flatter band nearby can outweigh that state.", "The rest of the states lies in shells that aren't named, such as most elements' outer s, or in no orbital, as between the atoms. Most metals' empty p shells aren't projected on, so their neighbours' counts and shares take in part of that weight.", "These states are calculated without spin–orbit coupling, which would split Se 4p.", "The remaining notes are on the crystal's structure and ground state.", "r²SCAN puts Cu's and Ag's filled d levels too high, so such a compound's gap is typically 0.8 to 1.5 eV too narrow, and can close."], "structure": {"cell": {"a": 7.346, "b": 11.058, "c": 13.04, "beta": 108.07}, "sites": [["Ag", "4e", 0.2173, 0.1016, 0.3083], ["Ag", "4e", 0.2542, 0.0715, 0.8183], ["Mo", "4e", 0.2045, 0.2471, 0.0573], ["Mo", "4e", 0.2038, 0.582, 0.0717], ["Mo", "4e", 0.2126, 0.5826, 0.5598], ["Se", "4e", 0.1544, 0.693, 0.8088], ["O", "4e", 0.0728, 0.2316, 0.6891], ["O", "4e", 0.087, 0.5952, 0.7014], ["O", "4e", 0.1137, 0.0801, 0.0545], ["O", "4e", 0.1238, 0.7482, 0.5388], ["O", "4e", 0.1335, 0.0828, 0.533], ["O", "4e", 0.1288, 0.5828, 0.1858], ["O", "4e", 0.2177, 0.5873, 0.9095], ["O", "4e", 0.2688, 0.235, 0.9405], ["O", "4e", 0.2844, 0.575, 0.4466], ["O", "4e", 0.4158, 0.2447, 0.1567], ["O", "4e", 0.4268, 0.5815, 0.6599], ["O", "4e", 0.4457, 0.5836, 0.125]], "relaxed_in": "r²SCAN", "starting_structure": "a calculated one from the Materials Project"}, "values": {"filled_shells": {"Ag 4d": {"electrons_per_atom": 9.8, "centre_eV": -1.34, "lower_mark_eV": -3.4, "upper_mark_eV": -0.4}, "Mo 4d": {"electrons_per_atom": 3.4, "centre_eV": -5.28, "lower_mark_eV": -6.8, "upper_mark_eV": -2.9}, "Se 4p": {"electrons_per_atom": 2.1, "centre_eV": -5.45, "lower_mark_eV": -7.0, "upper_mark_eV": -1.7}, "O 2p": {"electrons_per_atom": 4.7, "centre_eV": -3.76, "lower_mark_eV": -6.4, "upper_mark_eV": -1.6}}, "shares_within_0.3_eV_of_the_valence_band_top_percent": {"Ag 4d": 60, "O 2p": 34, "Mo 4d": 3, "Se 4p": 1, "the rest": 3}, "shares_within_0.3_eV_of_the_conduction_band_bottom_percent": {"Mo 4d": 61, "O 2p": 30, "Ag 4d": 2, "Se 4p": 1, "the rest": 6}, "shares_of_the_highest_filled_state_percent": {"Ag 4d": 55, "O 2p": 38, "Mo 4d": 2, "Se 4p": 1, "the rest": 3}, "shares_of_the_lowest_empty_state_percent": {"Mo 4d": 63, "O 2p": 29, "Ag 4d": 2, "Se 4p": 1, "the rest": 5}}, "ground_state": {"method": "r²SCAN", "program": "our DFT code", "energy_above_hull_meV_per_atom": 5, "magnetic_order": "none"}, "run_times": {"this_property": ["Our DFT code, r²SCAN single point with density of states (72 atoms, 36 k-points, 200-point k-mesh for the density of states): 6.8 min on 16 vCPUs (AMD EPYC)."]}}